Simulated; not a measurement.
{"formula": "Na2TlInSe4", "space_group": "I-4", "property": "refractive index and optical absorption", "method": {"name": "r²SCAN+rVV10 by independent particles, moved to HSE06's gap, without excitons, local fields, phonons or spin–orbit coupling", "program": "dft", "known_error": "In our tests on 54 crystals with direct gaps over 1.2 eV, it missed the refractive index measured below the gap by 3% on average, while Abbe numbers were about a quarter too high, and absorption near the edge was often only half the measured."}, "notes": ["If p, d or f levels of Tl form a band edge, spin–orbit coupling mixes them, which can shrink the spread between polarisations.", "The onsets share the error of HSE06's gap. In our tests on 150 semiconductors to which it gave 1 to 4 eV, HSE06 missed the measured gap by 0.3 eV on average, and was up to about 1 eV too narrow in ionic ones.", "The remaining notes are on the crystal's structure and ground state.", "The gap in r²SCAN+rVV10 is typically 20 to 30% too narrow, by our tests."], "caution": "Some of these results are doubtful; see the notes after them.", "values": {"refractive_index_at_long_wavelengths": 2.39, "electronic_permittivity": 5.72, "refractive_index_at_589_nm": 2.74, "refractive_index_at_589_nm_by_polarisation": {"across c": 2.76, "along c": 2.71}, "birefringence_at_long_wavelengths": 0.093, "birefringence_at_589_nm": 0.044, "abbe_number": null, "onset_of_direct_absorption_at_1_per_μm_eV": 1.94, "onset_above_band_gap_eV": 0.09, "onset_of_direct_absorption_at_10_per_μm_eV": 2.72, "direct_absorption_at_589_nm_per_μm": 1.8, "efficiency_of_an_ideal_solar_cell_0.5_μm_thick_by_direct_absorption_percent": 22.4}, "structure": {"cell": {"a": 6.863, "c": 10.214}, "sites": [["Na", "2a", 0, 0, 0], ["Na", "2c", 0, 0.5, 0.25], ["Tl", "2b", 0, 0, 0.5], ["In", "2d", 0, 0.5, 0.75], ["Se", "8g", 0.2204, 0.2547, 0.6281]], "relaxed_in": "r²SCAN+rVV10", "starting_structure": "a calculated one from the Alexandria database"}, "ground_state": {"method": "r²SCAN+rVV10", "program": "dft", "energy_above_hull_meV_per_atom": 37, "magnetic_order": "none"}, "notes_on_the_results": {"notes": ["Every transition is moved up by 0.47 eV, which makes the least direct gap 1.85 eV, as in HSE06. That is also its band gap.", "The transition across r²SCAN+rVV10's least direct gap, at Γ, is allowed: its Kane energy 2|p|²/m is 1.87 eV, as a mean over polarisations (0.00 across c and 5.6 along c).", "Some polarisation reaches 1 per μm at 1.86 eV, and at 2.28 eV all of them do, a spread of 0.42 eV. By axis, it is first reached at 2.28 eV across c and 1.86 eV along c.", "Up to 9 eV, the mean ε₂, smoothed by 0.1 eV, has peaks of 6.5 at 3.1 eV, 6.5 at 4.0 eV, 6.9 at 5.8 eV and 6.9 at 6.5 eV.", "Light of 589 nm lies above the direct gap, so the index there is the real part of a complex one, which we haven't tested and which can change fast with the wavelength. The mean index rises by 0.2584 from 656 to 486 nm, for an Abbe number of 6.7, which doesn't count, since the crystal absorbs at or near those wavelengths.", "Sunlight (AM1.5G) offers 18.4 mA/cm² above the band gap of 1.85 eV, of which a film 500 nm thick on a mirror, with no reflection at its front, absorbs 15.8. With only the radiative loss of a perfect absorber with that gap, a film's efficiency would be 22.4%.", "Spin–orbit coupling, which is left out, narrows the least direct gap by 0.06 eV, and may move the onsets by as much."]}, "run_times": {"this_property": ["HSE06 single point (8 atoms, 4×4×4 k-mesh): 24 s on 16 vCPUs (Intel Xeon).", "r²SCAN+rVV10 single point with independent-particle optics (8 atoms, 4×4×4 k-mesh, 97 bands, k·p interpolation between the k-points): 66 s on 4 vCPUs (Intel Xeon).", "r²SCAN+rVV10 single point with independent-particle optics (8 atoms, 4×4×4 k-mesh, 1 k-point for the optics, 14 empty bands): 39 s on 4 vCPUs (Intel Xeon).", "Together these used 13 vCPU-minutes."]}}